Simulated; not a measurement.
{"formula": "BaCu2Zn5", "space_group": "Immm", "property": "electric field gradients and quadrupole couplings", "method": {"name": "r²SCAN", "program": "dft", "known_error": "In our tests on 74 crystals, 83 quadrupole couplings of various elements lay typically 10% from the measured ones, and within 25% four times in five, though small ones can be far off."}, "notes": ["The gradients are for atoms at rest. Vzz is the tensor's principal value of largest size. A coupling is the size of eQVzz/h, for the isotope's tabulated quadrupole moment Q (Stone, IAEA, INDC(NDS)-0833, 2021). A site's number counts its element's sites in the structure's order."], "caution": "Some of these results are doubtful; see the notes after them.", "values": {"sites": {"Ba": {"Vzz_1e21_V_per_m2": -5.97, "asymmetry": 0.75, "isotope": "137Ba", "quadrupole_coupling_size_MHz": 34.0, "highest_NQR_line_MHz": 18.6}, "Cu": {"Vzz_1e21_V_per_m2": 0.51, "asymmetry": 0.92, "Vzz_axis": "along a", "isotope": "63Cu", "quadrupole_coupling_size_MHz": 2.69, "highest_NQR_line_MHz": 1.52}, "Zn1": {"Vzz_1e21_V_per_m2": -6.94, "asymmetry": 0.27, "isotope": "67Zn", "quadrupole_coupling_size_MHz": 20.5, "highest_NQR_line_MHz": 6.06}, "Zn2": {"Vzz_1e21_V_per_m2": 4.13, "asymmetry": 0.95, "isotope": "67Zn", "quadrupole_coupling_size_MHz": 12.2, "highest_NQR_line_MHz": 3.25}}}, "structure": {"cell": {"a": 4.073, "b": 7.168, "c": 10.106}, "sites": [["Ba", "2a", 0, 0, 0], ["Cu", "4j", 0.5, 0, 0.2621], ["Zn", "2d", 0.5, 0, 0.5], ["Zn", "8l", 0, 0.1805, 0.3359]], "relaxed_in": "r²SCAN", "starting_structure": "a calculated one from the Alexandria database"}, "ground_state": {"method": "r²SCAN", "program": "dft", "energy_above_hull_meV_per_atom": 98, "magnetic_order": "none"}, "notes_on_the_results": {"notes": ["At Cu, a coarser mesh of k-points changes the gradient by 20%.", "By Löwdin's projections, Cu's d orbitals hold 9.81 electrons, and dxy + dx²−y² − (dxz + dyz)/2 − dz² is 0.00, with z along the axis of Vzz. These counts move charge from anions to cations, so they compare only between sites with like neighbours, and to about 0.03 electron. A positive imbalance makes Vzz more positive, but uneven p orbitals, which aren't counted, often outweigh it.", "At Ba, Zn1 and Zn2, a coarser mesh of k-points may change the gradient by up to a quarter, or by 0.04 × 10²¹ V/m² where it is small.", "Where the asymmetry is near 1, Vzz's sign and axis say little."]}, "run_times": {"this_property": ["r²SCAN single point with electric field gradients, 2 runs (8 atoms): 14 s (2,560 k-points) and 19 s (1,536 k-points) on 16 vCPUs.", "r²SCAN single point (8 atoms, 576 k-points): 56 s on 4 vCPUs (Intel Xeon).", "Together these used 13 vCPU-minutes."]}}